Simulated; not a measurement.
{"formula": "PdSe", "space_group": "P4_2/mbc", "property": "relaxed structure and ground state", "method": {"name": "SCAN", "program": "VASP 6.6.1", "in_general": "The crystal is relaxed with density functional theory in VASP, a plane-wave PAW code, using SCAN, a meta-GGA functional, with spin. DFT starts from a learned potential's guess (PET-MAD or PET-OMat) where that lies near the starting structure, and from the starting structure too where the guess goes far. A few collinear magnetic orders are tried wherever a moment survives, and the relaxation keeps the starting symmetry unless such an order lowers it. All this is at 0 K, for perfectly ordered crystals, without zero-point energy, spin–orbit coupling, a Hubbard U or long-range dispersion forces. VASP gives the energies, forces and stresses, and our own optimiser moves the atoms and the cell, with the stress corrected for the finite cutoff."}, "structure": {"cell": {"a": 11.634, "c": 7.028}, "sites": [["Pd", "8g", 0.1129, 0.6129, 0.25], ["Pd", "8h", 0.0444, 0.1302, 0], ["Pd", "8h", 0.231, 0.3579, 0], ["Se", "8g", 0.4038, 0.9038, 0.25], ["Se", "16i", 0.1106, 0.8232, 0.2239]], "relaxed_in": "SCAN", "starting_structure": "a measured one from the Crystallography Open Database", "before_relaxation": {"space_group": "P4_2/mbc", "cell": {"a": 11.565, "c": 6.998}, "sites": [["Pd", "8g", 0.1126, 0.6126, 0.25], ["Pd", "8h", 0.0451, 0.1307, 0], ["Pd", "8h", 0.2318, 0.3578, 0], ["Se", "8g", 0.4033, 0.9033, 0.25], ["Se", "16i", 0.1101, 0.823, 0.2248]]}}, "values": {"volume_Å3_per_atom": 19.82, "density_g_per_cm3": 7.77, "formation_energy_eV_per_atom": -0.38, "band_gap_eV": 0.38, "least_direct_gap_eV": 0.5, "magnetic_order": "none"}, "measured": ["Measured at 153 K: a = 11.565 Å and c = 6.998 Å (Zeitschrift für Kristallographie - New Crystal Structures 216, 485, 2001; COD 8101145). The relaxed volume is 1.6% larger. In the measured cell, the relaxed fractional coordinates put every atom within 0.01 Å of its measured place."], "notes_on_the_results": {"notes": ["Relaxed PdSe: space group P4_2/mbc, 48 atoms in the primitive cell, 19.82 Å³ per atom, 7.77 g/cm³", "Neighbours: Pd1 has 4 Se (2 at 2.44 and 2 at 2.45 Å) [PdSe₄ square, angles 81 to 94°]. Pd2 has 4 Se (2 at 2.45 and 2 at 2.49 Å) [PdSe₄ square, angles 80 to 103°]. Pd3 has 4 Se (2 at 2.42 and 2 at 2.46 Å) [PdSe₄ square, angles 80 to 93°]. Se1 has 4 Pd (2 at 2.42 and 2 at 2.44 Å). Se2 has 4 Pd (2 at 2.45, 1 at 2.46 and 1 at 2.49 Å). The shortest Pd–Pd distance is 3.20 Å.", "Formation energy: −0.380 eV per atom, from fcc Pd (space group Fm-3m, ferromagnetic in SCAN, unlike the real metal) and trigonal Se (space group P3_121).", "Magnetism: no moments survive from a start with parallel spins.", "Band gap (SCAN): 0.38 eV, indirect, from Γ to a point near k = (0.47, 0, 0.5). The least direct gap is 0.50 eV, at a point near k = (0.42, 0, 0.5). Here k is in the reciprocal axes of the conventional cell."]}, "run_times": {"this_calculation": ["The learned potential PET-MAD, first guess at the structure, which DFT may not use (48 atoms): 14 s on 4 vCPUs (AMD EPYC).", "VASP, SCAN single point, 3 runs (48 atoms): from 16 min (24 k-points) to 24 min (8 k-points, spin-polarised, light settings) on 16 vCPUs (AMD EPYC), summing to 62 min.", "The learned potential PET-OMat, finite-difference Hessian to precondition DFT's relaxation (48 atoms): 13 s on 4 vCPUs (Intel Xeon).", "VASP, SCAN relaxation (48 atoms, 12 k-points, 4 steps): 40 min on 16 vCPUs (AMD EPYC).", "VASP, SCAN single point with band energies (48 atoms, 24 k-points, bands at 48 k-points): 1.7 h on 16 vCPUs (Intel Xeon).", "Together these used 55 vCPU-hours."]}}